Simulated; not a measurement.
{"formula": "CaPdGeO5", "space_group": "C2/c", "property": "electric field gradients and quadrupole couplings", "method": {"name": "r²SCAN", "program": "dft", "known_error": "In our tests on 74 crystals, 83 quadrupole couplings of various elements lay typically 10% from the measured ones, and within 25% four times in five, though small ones can be far off."}, "notes": ["The gradients are for atoms at rest. Vzz is the tensor's principal value of largest size. A coupling is the size of eQVzz/h, for the isotope's tabulated quadrupole moment Q (Stone, IAEA, INDC(NDS)-0833, 2021). A site's number counts its element's sites in the structure's order."], "caution": "Some of these results are doubtful; see the notes after them.", "structure": {"cell": {"a": 6.626, "b": 8.957, "c": 7.149, "beta": 114.72}, "sites": [["Ca", "4e", 0, 0.3366, 0.25], ["Pd", "4a", 0, 0, 0], ["Ge", "4e", 0, 0.6893, 0.25], ["O", "4e", 0, 0.0889, 0.25], ["O", "8f", 0.1143, 0.2048, 0.6117], ["O", "8f", 0.1849, 0.4368, 0.9321]], "relaxed_in": "r²SCAN", "starting_structure": "a calculated one from the Alexandria database"}, "values": {"sites": {"Ca": {"Vzz_1e21_V_per_m2": 6.37, "asymmetry": 0.24, "isotope": "43Ca", "quadrupole_coupling_size_MHz": 6.28, "highest_NQR_line_MHz": 1.34}, "Pd": {"Vzz_1e21_V_per_m2": null}, "Ge": {"Vzz_1e21_V_per_m2": 2.82, "asymmetry": 0.2, "isotope": "73Ge", "quadrupole_coupling_size_MHz": 13.3, "highest_NQR_line_MHz": 2.22}, "O1": {"Vzz_1e21_V_per_m2": 14.5, "asymmetry": 0.98, "isotope": "17O", "quadrupole_coupling_size_MHz": 8.97, "highest_NQR_line_MHz": 2.38}, "O2": {"Vzz_1e21_V_per_m2": 11.1, "asymmetry": 0.77, "Vzz_axis": "at 34° to its shortest bond (to Ge)", "isotope": "17O", "quadrupole_coupling_size_MHz": 6.88, "highest_NQR_line_MHz": 1.89}, "O3": {"Vzz_1e21_V_per_m2": 12.2, "asymmetry": 0.68, "Vzz_axis": "at 27° to its shortest bond (to Ge)", "isotope": "17O", "quadrupole_coupling_size_MHz": 7.58, "highest_NQR_line_MHz": 2.11}}}, "ground_state": {"method": "r²SCAN", "program": "dft", "energy_above_hull_meV_per_atom": 36, "magnetic_order": "none"}, "notes_on_the_results": {"notes": ["In 10²¹ V/m², Vzz comes out as −12.0 (asymmetry 0.37) at Pd. That isn't given as a value, since it's what is left of large parts that cancel, on which our codes have disagreed.", "By Löwdin's projections, O1's p orbital along the axis of Vzz holds 1.41 electrons, and the two across it 1.75 each on average; O2's p orbital along the axis of Vzz holds 1.49 electrons, and the two across it 1.75 each on average; O3's p orbital along the axis of Vzz holds 1.47 electrons, and the two across it 1.77 each on average. These counts move charge from anions to cations, so they compare only between sites with like neighbours, and to about 0.03 electron. In our tests such counts followed large changes of a gradient, but not always those of about 10%.", "Where the asymmetry is near 1, Vzz's sign and axis say little.", "The remaining notes are on the crystal's structure and ground state.", "In r²SCAN, a gap as narrow as this crystal's is often half the real one, or less."]}, "run_times": {"this_property": ["r²SCAN single point with electric field gradients (16 atoms, 245 k-points): 7 s on 16 vCPUs (AMD EPYC).", "r²SCAN single point (16 atoms, 245 k-points): 12 s on 16 vCPUs (AMD EPYC).", "Together these used 5.1 vCPU-minutes."]}}